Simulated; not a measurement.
{"formula": "Ga2O3", "crystal": "β-Ga2O3", "space_group": "C2/m", "property": "how much a point defect lowers the lattice thermal conductivity", "of": {"defect": "a vacancy on Ga's site", "site": "4i (0.0907, 0, 0.295)", "charge": -3, "unpaired_electrons": 0, "masses_amu": {"Ga": 69.7}, "1e20_per_cm3_as_percent_of_the_atoms": 0.11}, "series": ["Defects on Ga's site in β-Ga2O3, at a charge of −3, as scatterers of heat", "A vacancy on Ga's site in β-Ga2O3, at 4i (0.0907, 0, 0.295), at each charge, as a scatterer of heat", "A vacancy on Ga's site in different crystals, at a charge of −3, as a scatterer of heat"], "method": {"programs": "VASP 6.6.1 for the forces, phono3py 4.13 for three-phonon scattering and the Boltzmann equation, FourPhonon 1.3 for four-phonon scattering, and our own scripts for the sum over the three lowest branches, isotope scattering (by Tamura's formula), relaxations, force constants and T-matrix", "steps": ["The defect was relaxed in r²SCAN from only 3 starting structures, which ended within 0.01 eV of each other, and the lowest was kept, so a lower structure may have been missed. Its charge and spin were chosen to give a closed shell, and we haven't checked that this charge is the stable one at any Fermi level.", "It was relaxed in r²SCAN in supercells of 90 and 160 sites, and from r²SCAN's structure in HSE06 and in PBEsol in 90, each at that method's own lattice constants, in a uniform background charge. Its distances and stretching constants are given for the large supercell in r²SCAN, and for the small one in the other two.", "In each of those, force constants were calculated for the first neighbours of the vacant site, and for any far-moved or spin-bearing atoms and their neighbours, by moves of ±0.02 Å, with symmetry used for equivalent atoms. In r²SCAN's small supercell that was done for the nearest 14 atoms, out to about the second neighbours, and every method takes the outer ones' part from there. HSE06 and PBEsol take the change from the small supercell to the large one from r²SCAN. Further out, to about 9 Å, the change in the force constants comes from the defect's strain and the pure crystal's third-order constants.", "Each phonon's rate of scattering is the T-matrix's, which holds to all orders for one defect in an endless crystal (after Mingo and others, 2010). It's averaged over the defect's orientations, multiplied by the concentration, and added to the phonon's other rates. A rate that is given for a frequency is a weighted mean over the phonons within about 12% of it, each scaled to it as the fourth power (or within about 20% and as the square, for the pure crystal's). So near a sharp resonance it can be far from the rate at that very frequency. Mass and bonds interfere, so their separate parts don't add up to the whole. A resonance here is a frequency at which one scattering channel's phase shift rises through an odd multiple of π/2, where that channel scatters as strongly as it can. It may be sharp or very broad, and is counted only if the shift goes on by at least 0.1π before it falls back. The shifts are found with the crystal's spectrum smoothed over about 0.2% of its highest frequency, so a resonance that needs a sharper feature of that spectrum, such as a flat band's edge, isn't counted. In 200 tests on coarser grids of frequencies and wavevectors, 96% gave the same result within 3%. In the others the lowest resonance moved by up to 60%, or was found on only one grid.", "The pure crystal was relaxed in each method, at 0 K and with no thermal expansion. HSE06's was relaxed in r²SCAN with the hybrid's change in the forces and stress added, as found in a supercell of 90 atoms.", "Its harmonic force constants come from moving each atom by ±0.02 Å, in r²SCAN in a supercell of 160 atoms. HSE06's and PBEsol's are those, plus the method's own difference from r²SCAN in 90 atoms. Each supercell has one k-point, away from Γ, and a cutoff of 420 eV. The dipoles' long-range part has VASP's Born charges in PBEsol, and the electronic permittivity in r²SCAN from our DFT code. It's multiplied by 1.05 in HSE06 and 0.91 in PBEsol, as fitted to their distant force constants.", "Its third- and fourth-order constants were fitted to the forces in small, randomly shaken supercells, in r²SCAN and in PBEsol. HSE06 has no fit of its own. It takes r²SCAN's, with the third order multiplied by 0.99, the ratio of the two methods' cubic forces in one shaken supercell.", "The conductivity is the lattice's alone, with three-phonon, four-phonon and natural isotope scattering, and is a mean over directions unless one is named. Relaxation times were summed over a mesh of 2,990 wavevectors, except in the three lowest branches, which our own script summed over 6,000 distinct ones that crowd towards Γ. There the three- and four-phonon rates are interpolated, with the three-phonon ones near Γ calculated on meshes two and four times as fine. For longer waves than were calculated, both are taken to fall as the square of the frequency. What the full solution of the Boltzmann equation adds to the relaxation times' result was taken from a mesh of 126 wavevectors, and the tunnelling between branches was added."], "known_error": "This method missed our pass mark against measurements at 300 K. For 11 impurities that give few free carriers, r²SCAN's added thermal resistivity is typically off by a factor of 1.6, either way, where the mark was 1.5. The worst three are off by 2.5 to 3, and the conductivity itself typically by 22%. Of 21 pairs of their samples that differ clearly, 15 are in the right order. A twelfth impurity gave no result. No oxide is in that check. It's much worse for dopants that give free carriers. For five in Si, 3C-SiC and GaN, the measured added resistivity is typically four times r²SCAN's, and can be far more, probably because the carriers' own scattering is left out. So these values aren't those of a crystal with that many free carriers. The change in the force constants is cut off beyond the nearest atoms, in every method alike. Against r²SCAN's own forces for a frozen sound wave, on ten dopants, that put the bonds' part of the scattering off by about 10% in the middle of the acoustic band, and by a typical factor of 1.5 (2.7 at worst) at the lowest frequencies tested, either way. Against published calculations of 12 defects, r²SCAN's added resistivity is within 40% for nine. For three shallow dopants it's about two to four times smaller than theirs, which we haven't explained."}, "results": {"r²SCAN": {"mean_conductivity_at_300_K_without_free_carriers_W_per_m_K": {"pure": 19.0, "1e17 per cm³": 19.0, "1e18 per cm³": 18.9, "1e19 per cm³": 18.2, "1e20 per cm³": 13.9, "1e21 per cm³": 6.85}, "defects_per_cm3_that_lower_it_by": {"a tenth": 2.5e+19, "half": 3.9e+20}, "with_1e20_defects_per_cm3": {"fall_at_300_K_percent": 27, "added_thermal_resistivity_at_300_K_m_K_per_kW": 19, "other_conductivities_W_per_m_K": {"along a, at 300 K": {"pure": 14.1, "with_defects": 10.9}, "along b, at 300 K": {"pure": 24.5, "with_defects": 17.2}, "across a and b, at 300 K": {"pure": 18.6, "with_defects": 13.7}, "at 200 K": {"pure": 32.5, "with_defects": 20.3}, "at 400 K": {"pure": 13.6, "with_defects": 10.8}, "at 600 K": {"pure": 8.71, "with_defects": 7.48}, "with boundaries that limit free paths to 20 nm, at 300 K": {"pure": 6.17, "with_defects": 4.84}, "with boundaries that limit free paths to 100 nm, at 300 K": {"pure": 10.2, "with_defects": 7.29}, "with boundaries that limit free paths to 1000 nm, at 300 K": {"pure": 15.0, "with_defects": 10.5}}, "below_which_half_of_the_heat_is_carried_by_relaxation_times_at_300_K": {"frequency_THz": {"pure": 2.3}, "free_path_nm": {"pure": 79}}, "mean_scattering_rates_of_phonons_at_300_K_per_ns": {"1 THz": {"by_the_defects": 1.6, "in_the_pure_crystal": 16}, "1.5 THz": {"by_the_defects": 6.8, "in_the_pure_crystal": 36}, "2 THz": {"by_the_defects": 23, "in_the_pure_crystal": 63}, "3 THz": {"by_the_defects": 110, "in_the_pure_crystal": 130}, "4 THz": {"by_the_defects": 150, "in_the_pure_crystal": 210}, "6 THz": {"by_the_defects": 130, "in_the_pure_crystal": 320}}}, "lowest_resonance": {"frequency_THz": 3.1}, "the_neighbours_of_the_empty_site": [{"to": "2 O", "distance_Å": 1.93}, {"to": "1 O", "distance_Å": 1.99}, {"to": "1 O", "distance_Å": 2.03}], "Ga's_neighbours_in_the_pure_crystal": [{"to": "3 O", "distance_Å": 1.84, "stretching_constant_eV_per_Å2": 13.2}, {"to": "1 O", "distance_Å": 1.87, "stretching_constant_eV_per_Å2": 10.5}]}, "HSE06": {"mean_conductivity_at_300_K_without_free_carriers_W_per_m_K": {"pure": 16.4, "1e17 per cm³": 16.4, "1e18 per cm³": 16.4, "1e19 per cm³": 15.7, "1e20 per cm³": 12.2, "1e21 per cm³": 6.17}, "defects_per_cm3_that_lower_it_by": {"a tenth": 2.7e+19, "half": 4.3e+20}, "with_1e20_defects_per_cm3": {"fall_at_300_K_percent": 26, "added_thermal_resistivity_at_300_K_m_K_per_kW": 21, "other_conductivities_W_per_m_K": {"along a, at 300 K": {"pure": 12.1, "with_defects": 9.51}, "along b, at 300 K": {"pure": 20.9, "with_defects": 15.0}, "across a and b, at 300 K": {"pure": 16.3, "with_defects": 12.1}, "at 200 K": {"pure": 27.7, "with_defects": 17.7}, "at 400 K": {"pure": 11.8, "with_defects": 9.48}, "at 600 K": {"pure": 7.61, "with_defects": 6.63}, "with boundaries that limit free paths to 20 nm, at 300 K": {"pure": 5.65, "with_defects": 4.49}, "with boundaries that limit free paths to 100 nm, at 300 K": {"pure": 9.04, "with_defects": 6.6}, "with boundaries that limit free paths to 1000 nm, at 300 K": {"pure": 13.1, "with_defects": 9.29}}, "below_which_half_of_the_heat_is_carried_by_relaxation_times_at_300_K": {"frequency_THz": {"pure": 2.2}, "free_path_nm": {"pure": 74}}, "mean_scattering_rates_of_phonons_at_300_K_per_ns": {"1 THz": {"by_the_defects": 1.8, "in_the_pure_crystal": 21}, "1.5 THz": {"by_the_defects": 8.0, "in_the_pure_crystal": 47}, "2 THz": {"by_the_defects": 28, "in_the_pure_crystal": 82}, "3 THz": {"by_the_defects": 140, "in_the_pure_crystal": 160}, "4 THz": {"by_the_defects": 160, "in_the_pure_crystal": 280}, "6 THz": {"by_the_defects": 130, "in_the_pure_crystal": 380}}}, "lowest_resonance": {"frequency_THz": 3.0}, "the_neighbours_of_the_empty_site": [{"to": "2 O", "distance_Å": 1.95}, {"to": "1 O", "distance_Å": 2.0}, {"to": "1 O", "distance_Å": 2.05}], "Ga's_neighbours_in_the_pure_crystal": [{"to": "3 O", "distance_Å": 1.84, "stretching_constant_eV_per_Å2": 12.8}, {"to": "1 O", "distance_Å": 1.87, "stretching_constant_eV_per_Å2": 9.9}]}, "PBEsol": {"mean_conductivity_at_300_K_without_free_carriers_W_per_m_K": {"pure": 17.2, "1e17 per cm³": 17.2, "1e18 per cm³": 17.1, "1e19 per cm³": 16.5, "1e20 per cm³": 12.7, "1e21 per cm³": 6.22}, "defects_per_cm3_that_lower_it_by": {"a tenth": 2.6e+19, "half": 4e+20}, "with_1e20_defects_per_cm3": {"fall_at_300_K_percent": 26, "added_thermal_resistivity_at_300_K_m_K_per_kW": 21, "other_conductivities_W_per_m_K": {"along a, at 300 K": {"pure": 12.5, "with_defects": 9.65}, "along b, at 300 K": {"pure": 22.4, "with_defects": 15.9}, "across a and b, at 300 K": {"pure": 16.8, "with_defects": 12.4}, "at 200 K": {"pure": 29.1, "with_defects": 18.3}, "at 400 K": {"pure": 12.3, "with_defects": 9.82}, "at 600 K": {"pure": 7.93, "with_defects": 6.84}, "with boundaries that limit free paths to 20 nm, at 300 K": {"pure": 5.83, "with_defects": 4.61}, "with boundaries that limit free paths to 100 nm, at 300 K": {"pure": 9.48, "with_defects": 6.86}, "with boundaries that limit free paths to 1000 nm, at 300 K": {"pure": 13.8, "with_defects": 9.69}}, "below_which_half_of_the_heat_is_carried_by_relaxation_times_at_300_K": {"frequency_THz": {"pure": 2.2}, "free_path_nm": {"pure": 72}}, "mean_scattering_rates_of_phonons_at_300_K_per_ns": {"1 THz": {"by_the_defects": 1.9, "in_the_pure_crystal": 18}, "1.5 THz": {"by_the_defects": 8.3, "in_the_pure_crystal": 40}, "2 THz": {"by_the_defects": 31, "in_the_pure_crystal": 70}, "3 THz": {"by_the_defects": 130, "in_the_pure_crystal": 140}, "4 THz": {"by_the_defects": 140, "in_the_pure_crystal": 230}, "6 THz": {"by_the_defects": 130, "in_the_pure_crystal": 350}}}, "lowest_resonance": {"frequency_THz": 3.0}, "the_neighbours_of_the_empty_site": [{"to": "2 O", "distance_Å": 1.91}, {"to": "1 O", "distance_Å": 1.99}, {"to": "1 O", "distance_Å": 2.02}], "Ga's_neighbours_in_the_pure_crystal": [{"to": "3 O", "distance_Å": 1.84, "stretching_constant_eV_per_Å2": 12.2}, {"to": "1 O", "distance_Å": 1.87, "stretching_constant_eV_per_Å2": 9.6}]}}, "agreement": "At 300 K, 1e20 of these defects per cm³ lower the mean conductivity by 27% in r²SCAN, 26% in HSE06 and 26% in PBEsol. So the methods agree closely on the added resistivity, whose largest value is 1.08 times the smallest. The lowest resonance is at 3.1 THz in r²SCAN, 3.0 THz in HSE06 and 3.0 THz in PBEsol.", "structure": {"host": {"cell_in_Å": {"r²SCAN": {"a": 12.276, "b": 3.047, "c": 5.822, "β": 103.8}, "HSE06": {"a": 12.285, "b": 3.042, "c": 5.807, "β": 103.736}, "PBEsol": {"a": 12.273, "b": 3.049, "c": 5.811, "β": 103.733}}, "sites_in_r²SCAN": [["Ga", "4i", 0.0907, 0.0, 0.295], ["Ga", "4i", 0.3412, 0.0, 0.1853], ["O", "4i", 0.1647, 0.0, 0.6094], ["O", "4i", 0.1733, 0.0, 0.0629], ["O", "4i", 0.4963, 0.0, 0.7561]], "starting_structure": "a measured one from the Crystallography Open Database"}, "nearby_atoms_in_r²SCAN_in_Å_from_the_empty_site_with_x_along_a_and_y_in_the_plane_of_a_and_b": [["O", -1.11, -1.54, -0.34], ["O", -1.11, 1.54, -0.34], ["O", 0.66, 0.0, 1.88], ["O", 1.43, 0.0, -1.45], ["Ga", -0.05, 2.92, -0.02], ["Ga", -0.05, -2.92, -0.02], ["Ga", 3.09, 0.0, -0.58], ["Ga", 0.15, -1.47, 2.84], ["Ga", 0.15, 1.47, 2.84], ["Ga", -2.89, -1.51, -0.59], ["Ga", -2.89, 1.51, -0.59], ["O", 2.92, -1.56, 0.55], ["O", 2.92, 1.56, 0.55]]}, "notes": {"on all the methods": ["These values are for this defect alone, spread at random, with no clusters or precipitates. The higher concentrations may be far more than the crystal can dissolve.", "A charged defect comes with free carriers or with other defects that balance its charge, and their own scattering is left out, as is any heat that carriers conduct. For a shallow dopant, the free carriers can scatter more than the dopant does.", "The charge's pull on the ions is included only within the supercell. In 16 tests in r²SCAN, carrying it on to 11 Å by Coulomb's law typically raised the added resistivity by about 10% (from −4 to +21%), so it's probably a little low here, unless other charges screen that pull. The rates at the lowest frequencies typically rose by half, and at most nearly threefold, while some others fell. In 56 more tests it moved the lowest resonance by over 10% in about a tenth, and at most by a factor of two.", "Spin–orbit coupling is left out.", "In r²SCAN, the added resistivity at 1e20 per cm³ changes by 3.6% without the finest mesh of wavevectors, by relaxation times, and by 33% if the second neighbours' own force constants come from the strain alone. So the change in the bonds reaches far, and some of it probably lies beyond the atoms that were moved.", "One of the pure crystal's shear moduli can be found from its long waves in two ways, which elasticity requires to agree. As speeds of sound, they differ by 8% in r²SCAN, probably from errors in the supercell's most distant force constants. ", "The pure crystal's own force constants and scattering rates were calculated once beforehand, in 1,291 core-hours, which the runs below leave out.", "VASP prints its BRMIX warning once in a charged cell's first, rough run, since that starts from neutral atoms' density. That one is harmless."]}, "run_times": ["r²SCAN relaxation in VASP, 6 runs (89 atoms): 253 to 1,672 s each on 16 vCPUs (AMD EPYC, Intel Xeon).", "r²SCAN force constants in VASP, 5 runs (89 atoms): 1,073 to 2,597 s each on 16 vCPUs (AMD EPYC, Intel Xeon).", "the change in the force constants, and the supercell's stability, 4 runs: 2 s each on 4 vCPUs (AMD EPYC, Intel Xeon).", "r²SCAN relaxation in VASP, 2 runs (159 atoms): 367 to 1,626 s each on 32 vCPUs (AMD EPYC, Intel Xeon).", "r²SCAN force constants in VASP, 3 runs (159 atoms): 1,788 to 3,012 s each on 32 vCPUs (AMD EPYC, Intel Xeon).", "the T-matrix, and the Boltzmann equation in phono3py, 3 runs: 128 to 137 s each on 16 vCPUs (AMD EPYC).", "the scattering's phase shifts, for any resonances, 3 runs: 66 to 77 s each on 16 vCPUs (AMD EPYC, Intel Xeon).", "HSE06 relaxation in VASP, 2 runs (89 atoms): 739 to 1,720 s each on 32 vCPUs (AMD EPYC, Intel Xeon).", "HSE06 force constants in VASP, 3 runs (89 atoms): 2,255 to 5,128 s each on 32 vCPUs (AMD EPYC, Intel Xeon).", "PBEsol relaxation in VASP (89 atoms): 266 s on 16 vCPUs (Intel Xeon).", "PBEsol force constants in VASP (89 atoms): 1,016 s on 16 vCPUs (Intel Xeon)."]}